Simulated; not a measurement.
{"material": "amorphous Zn₅₇In₁₈Ga₁₇Sn₈ oxide", "family": "amorphous oxide semiconductors", "design": {"base": "Zn", "second": "Sn", "second_percent": 8, "third": "Ga", "third_percent": 17, "fourth": "In", "fourth_percent": 18}, "nominal_atomic_percent": {"Ga": 7.54, "In": 7.98, "O": 55.65, "Sn": 3.55, "Zn": 25.28}, "method": "One cell of this glass, which learned potentials quenched from the melt and DFT then relaxed. One cell's values scatter about the glass's. Springs kept the hot anions from pairing. So fast a quench leaves more disorder than a real glass has, and the composition may really crystallise or unmix. VASP then calculated the cells in r²SCAN+rVV10 at one k-point, without spin. A cell counts as relaxed if no force is over 0.15 eV/Å. A learned potential proposes how the ions follow a strain or a field, and directions in which it slides are pinned. That can leave one cell's modulus a fifth too high. The moduli are Voigt's averages, an upper bound. Neighbours are counted within 1.32 times the cation's usual distance to its three nearest anions, and their means are over the cations. The mean bond length averages each kind of bond's median. The formation energy is from the elements' crystals and molecules, whose runs had their own cutoff and k-meshes, with no correction. The electrons' responses are plain r²SCAN's. The spectrum is of independent electrons on a finer mesh, with the empty bands raised by HSE06's shift. Tauc's line is fitted where α is 30,000 to 200,000 per cm, and no gap is given where it ends well below the cells' lowest transitions. The index is at 633 nm, from ε∞ in a finite field, with that spectrum's dispersion.", "check_against_measurements": {"summary": "Against measurements on dense films and bulk glasses of oxides and oxynitrides, this method's mean error, and its root-mean-square error in a change, were: density 1% low and 5% (45 cases); Young's modulus 18% low and 21% (29 cases); index 1% high and 3% (34 cases); dielectric constant κ 3% low and 37% (76 cases); Tauc gap 13% low and 23% (31 cases, and 1 with no value). Over amorphous materials of all sorts, they were 1% high and 2% for 50 bond lengths, and 1% high and 13% for 53 coordination numbers. No formation energy or thermal conductivity was compared.", "properties": {"density": {"bar": "met", "least_change_taken_as_resolved": "12%"}, "Young's modulus": {"bar": "missed, with an error in a change of 21% (23% among films), against a bar of 11% and 64% for predicting no change", "least_change_taken_as_resolved": "26%"}, "refractive index": {"bar": "missed, with an error in a change of 4.1% among films, against a bar of 3.5% and 19% for predicting no change", "least_change_taken_as_resolved": "7%"}, "dielectric constant κ": {"bar": "missed, with an error in a change of 37% (45% among films), against a bar of 15% and 90% for predicting no change", "least_change_taken_as_resolved": "57%"}, "mean bond length": {"bar": "missed, with an error in a change of 2.7% among films, against a bar of 2% and 22% for predicting no change", "least_change_taken_as_resolved": "4%"}, "mean coordination number": {"bar": "missed, with an error in a change of 13% (15% among films), against a bar of 10% and 69% for predicting no change", "least_change_taken_as_resolved": "17%"}}}, "atoms_in_the_cell": {"Ga": 8, "In": 8, "O": 58, "Sn": 4, "Zn": 26}, "density_g_per_cm3": 6.092, "youngs_modulus_gpa": 107.26, "mean_coordination": 4.804, "mean_bond_length_angstrom": 2.041, "formation_energy_ev_per_atom": -1.711, "bulk_modulus_gpa": 120.794, "shear_modulus_gpa": 39.667, "failures": [], "structure_from_the_learned_potential": {"cubic_cell_side_angstrom": 10.793, "positions_angstrom": {"Ga": [[3.857, 5.129, 8.622], [0.567, 10.541, 3.421], [1.391, 9.248, 0.48], [8.21, 8.216, 5.951], [3.734, 9.527, 3.381], [5.407, 1.297, 2.675], [3.145, 5.419, 4.528], [3.398, 0.755, 0.867]], "In": [[0.79, 7.989, 5.245], [5.892, 0.69, 10.022], [2.289, 0.066, 6.011], [6.857, 9.104, 8.488], [9.462, 8.147, 2.866], [4.545, 7.535, 6.175], [10.693, 2.156, 1.185], [10.602, 2.722, 4.447]], "O": [[8.831, 1.479, 0.562], [9.019, 1.831, 5.569], [0.758, 5.656, 0.597], [10.111, 9.492, 4.429], [4.99, 9.461, 9.561], [6.068, 2.683, 10.625], [2.838, 3.675, 5.117], [8.856, 6.611, 1.413], [7.699, 7.655, 9.874], [10.358, 8.708, 10.372], [2.585, 7.788, 0.045], [10.724, 4.045, 6.214], [4.864, 8.182, 3.981], [8.316, 2.783, 8.643], [1.779, 1.643, 7.428], [2.036, 4.785, 8.18], [8.875, 9.34, 7.399], [3.869, 2.315, 2.055], [9.858, 7.034, 6.127], [0.008, 6.597, 3.466], [4.883, 0.103, 3.92], [6.232, 0.319, 7.86], [0.672, 9.701, 6.582], [4.193, 6.829, 8.172], [3.54, 4.808, 10.487], [7.923, 7.405, 4.265], [0.333, 9.343, 1.995], [3.133, 9.777, 1.616], [0.532, 2.863, 9.998], [9.668, 5.579, 8.843], [7.925, 9.421, 2.119], [5.256, 0.268, 1.151], [7.337, 9.947, 5.246], [0.859, 7.459, 8.343], [3.551, 1.215, 9.821], [6.738, 5.248, 9.577], [1.794, 9.849, 9.42], [4.986, 5.723, 4.993], [3.456, 9.155, 6.98], [3.405, 5.503, 2.705], [2.098, 9.524, 4.241], [10.083, 1.113, 2.967], [9.077, 4.2, 3.743], [4.957, 3.931, 7.688], [2.432, 6.743, 5.535], [1.471, 1.276, 4.333], [6.304, 4.81, 1.699], [1.482, 0.811, 0.676], [7.885, 4.899, 6.534], [6.746, 7.589, 6.996], [10.45, 0.451, 8.827], [0.778, 3.556, 2.645], [5.625, 7.429, 1.339], [7.685, 10.385, 9.962], [9.305, 3.963, 0.864], [6.055, 2.631, 5.317], [4.123, 0.909, 6.403], [7.111, 1.925, 2.714]], "Sn": [[10.718, 9.29, 8.386], [1.511, 1.134, 9.334], [7.03, 6.297, 0.451], [10.239, 5.179, 2.163]], "Zn": [[10.583, 6.793, 10.075], [0.21, 5.832, 7.367], [8.937, 5.706, 4.992], [1.662, 3.439, 6.844], [9.008, 3.291, 6.929], [9.158, 10.699, 5.767], [9.527, 3.893, 9.711], [8.779, 1.069, 9.442], [6.019, 0.55, 5.832], [4.26, 2.76, 6.226], [4.263, 10.585, 8.058], [6.104, 4.546, 6.005], [4.43, 8.626, 0.395], [6.473, 3.472, 8.88], [2.641, 6.21, 1.113], [8.525, 9.042, 0.243], [7.686, 2.814, 4.343], [2.754, 8.07, 8.668], [7.547, 3.094, 1.123], [4.767, 3.839, 0.84], [7.808, 6.129, 8.185], [5.255, 6.316, 2.955], [6.659, 8.969, 3.634], [2.519, 2.739, 3.38], [8.396, 0.468, 2.161], [1.627, 4.42, 10.073]]}}, "structure_relaxed_by_dft": {"cubic_cell_side_angstrom": 10.767, "positions_angstrom": {"Ga": [[3.863, 5.125, 8.613], [0.558, 10.513, 3.409], [1.389, 9.222, 0.473], [8.178, 8.195, 5.924], [3.716, 9.48, 3.367], [5.396, 1.294, 2.691], [3.133, 5.405, 4.517], [3.394, 0.758, 0.865]], "In": [[0.78, 7.969, 5.241], [5.879, 0.689, 10.008], [2.288, 0.064, 5.979], [6.835, 9.087, 8.462], [9.432, 8.123, 2.857], [4.539, 7.519, 6.155], [10.665, 2.151, 1.178], [10.588, 2.714, 4.443]], "O": [[8.81, 1.466, 0.557], [9.011, 1.827, 5.566], [0.757, 5.651, 0.609], [10.069, 9.464, 4.417], [4.973, 9.436, 9.538], [6.05, 2.678, 10.61], [2.819, 3.662, 5.111], [8.845, 6.596, 1.4], [7.689, 7.63, 9.831], [10.335, 8.697, 10.341], [2.576, 7.759, 0.035], [10.703, 4.053, 6.19], [4.845, 8.138, 3.974], [8.291, 2.779, 8.624], [1.758, 1.636, 7.398], [2.032, 4.788, 8.161], [8.844, 9.326, 7.387], [3.864, 2.313, 2.053], [9.821, 7.034, 6.128], [0.01, 6.579, 3.476], [4.875, 0.075, 3.92], [6.222, 0.339, 7.848], [0.657, 9.696, 6.555], [4.198, 6.824, 8.147], [3.533, 4.796, 10.474], [7.893, 7.364, 4.235], [0.314, 9.314, 1.984], [3.114, 9.745, 1.602], [0.533, 2.861, 9.967], [9.646, 5.568, 8.825], [7.895, 9.392, 2.11], [5.251, 0.26, 1.159], [7.314, 9.913, 5.231], [0.863, 7.447, 8.318], [3.551, 1.221, 9.786], [6.683, 5.243, 9.552], [1.8, 9.832, 9.387], [4.975, 5.699, 4.981], [3.447, 9.139, 6.947], [3.409, 5.458, 2.69], [2.076, 9.482, 4.222], [10.052, 1.121, 2.966], [9.06, 4.187, 3.733], [4.946, 3.918, 7.661], [2.425, 6.731, 5.531], [1.478, 1.275, 4.314], [6.304, 4.799, 1.716], [1.477, 0.813, 0.674], [7.871, 4.893, 6.526], [6.711, 7.571, 6.971], [10.426, 0.456, 8.806], [0.783, 3.551, 2.638], [5.617, 7.408, 1.34], [7.66, 10.356, 9.941], [9.284, 3.952, 0.866], [6.031, 2.625, 5.278], [4.109, 0.911, 6.386], [7.102, 1.921, 2.709]], "Sn": [[10.688, 9.269, 8.357], [1.51, 1.137, 9.305], [7.019, 6.281, 0.448], [10.22, 5.164, 2.164]], "Zn": [[10.556, 6.781, 10.059], [0.224, 5.818, 7.354], [8.928, 5.69, 4.988], [1.661, 3.434, 6.838], [8.994, 3.289, 6.919], [9.141, 10.676, 5.777], [9.506, 3.882, 9.689], [8.751, 1.062, 9.406], [6.001, 0.54, 5.824], [4.245, 2.755, 6.21], [4.238, 10.571, 8.045], [6.097, 4.534, 5.993], [4.425, 8.593, 0.393], [6.455, 3.459, 8.856], [2.648, 6.191, 1.115], [8.506, 9.025, 0.241], [7.677, 2.811, 4.329], [2.76, 8.059, 8.646], [7.533, 3.085, 1.115], [4.754, 3.833, 0.86], [7.783, 6.127, 8.174], [5.281, 6.264, 2.963], [6.623, 8.95, 3.612], [2.519, 2.754, 3.361], [8.372, 0.46, 2.16], [1.618, 4.422, 10.056]]}}, "run_times": ["melt and quench on the learned potential PET-MAD-S 1.6 (with VASP's single points, to correct its pressure), 6 runs (97 to 104 atoms): 2,847 to 4,674 s each on 16 vCPUs (AMD EPYC, Intel Xeon).", "r²SCAN+rVV10 relaxation in VASP, 6 runs (97 to 104 atoms): 969 to 29,608 s each on 16 vCPUs (AMD EPYC, Intel Xeon).", "r²SCAN response to a field in VASP, 4 runs (97 to 104 atoms): 1,576 to 3,930 s each on 16 vCPUs (AMD EPYC, Intel Xeon).", "r²SCAN+rVV10 force constants in VASP, 4 runs (97 to 104 atoms): 1,526 to 2,776 s each on 16 vCPUs (AMD EPYC, Intel Xeon).", "r²SCAN+rVV10 elastic constants in VASP, 6 runs (97 to 104 atoms): 2,568 to 6,131 s each on 16 vCPUs (AMD EPYC, Intel Xeon).", "HSE06 levels in VASP, 4 runs (97 to 104 atoms): 199 to 523 s each on 16 vCPUs (AMD EPYC, Intel Xeon).", "r²SCAN optical spectrum in VASP, 4 runs (97 to 104 atoms): 1,157 to 3,154 s each on 16 vCPUs (AMD EPYC, Intel Xeon)."]}